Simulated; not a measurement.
{"formula": "La2Mg", "space_group": "I4/mmm", "property": "plasma frequency and Fermi velocity", "method": {"name": "r²SCAN", "program": "The DFT code and BoltzTraP2 26.3.1", "known_error": "In our tests on 28 metals, its plasma frequencies missed the measured ones by 13% in the median and were mostly too high, most of all in the magnets Fe and FeSn, at 1.7 and 2.6 times the measured."}, "notes": ["BoltzTraP2 interpolated the bands from 210 irreducible k-points. The sums over the Fermi surface are at 300 K, without spin–orbit coupling. The plasma frequency is Drude's, unscreened. All electrons are taken to have one mean free path λ, which isn't calculated. Correlations that make electrons heavier are left out.", "These are the figures of the magnetic order that is given, and can change much with that order.", "The remaining notes are on the crystal's structure and ground state.", "r²SCAN can give a metal moments that are too large, or that the real one lacks, and can choose the wrong order."], "caution": "The crystal's structure or ground state is in some doubt; see the notes after the results.", "values": {"plasma_frequency_eV": 3.42, "rms_fermi_velocity_1e5_m_per_s": 4.81, "resistivity_times_mean_free_path_1e-16_ohm_m2": 21.3, "lowest_plasma_frequency_eV": 3.33, "highest_plasma_frequency_eV": 3.58, "resistivity_times_mean_free_path_along_best_axis_1e-16_ohm_m2": 20.2, "resistivity_times_mean_free_path_along_worst_axis_1e-16_ohm_m2": 21.9, "spin_polarisation_of_current_percent": 22}, "structure": {"cell": {"a": 3.983, "c": 12.831}, "sites": [["La", "4e", 0, 0, 0.3467], ["Mg", "2a", 0, 0, 0]], "relaxed_in": "r²SCAN", "starting_structure": "a calculated one from the Alexandria database"}, "ground_state": {"method": "r²SCAN", "program": "dft", "energy_above_hull_meV_per_atom": 7, "magnetic_order": "ferromagnetic", "kind_of_order_is_decided_in_this_method": false}, "notes_on_the_results": {"notes": ["The plasma frequency is 3.33 eV in the ab plane and 3.58 along c, with a root mean square of 3.42.", "The resistivity times λ is 21.9 × 10⁻¹⁶ Ω m² in the ab plane and 20.2 along c, with a harmonic mean of 21.3.", "The mean plasma frequency is 2.67 eV for the majority spin and 2.14 eV for the minority spin, which add in squares. In these sums the two spins have 0.38 and 0.28 states per eV and atom, with root-mean-square velocities of 4.95 and 4.61 × 10⁵ m/s. With one relaxation time, the current's spin polarisation is 22%, in favour of the majority spin.", "The remaining notes are on the crystal's structure and ground state.", "Learned potentials relaxed some other structures of this formula and put them higher, and DFT didn't calculate them, so one may still be lower."]}, "run_times": {"this_property": ["r²SCAN single point with band energies (3 atoms, 2,304 k-points, bands at 87 k-points, spin-polarised): 48 s on 4 vCPUs (Intel Xeon).", "r²SCAN single point with band energies, 2 runs (3 atoms, 2,304 k-points, spin-polarised): 18 s (bands at 210 k-points) and 24 s (bands at 320 k-points) on 16 vCPUs (Intel Xeon).", "BoltzTraP2, band interpolation and Boltzmann transport, 2 runs (3 atoms, 6 bands): 5 s (210 irreducible k-points) and 6 s (87 irreducible k-points) on 4 vCPUs (AMD EPYC).", "Together these used 15 vCPU-minutes."]}}